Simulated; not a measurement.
{"formula": "Ca2Ti2SnO8", "space_group": "C2/m", "property": "spin–orbit splittings at the band edges", "method": {"name": "r²SCAN with spin–orbit coupling", "program": "dft", "known_error": "In our tests on 11 semiconductors with no atom heavier than tellurium, r²SCAN's split-off energies were typically 5% under the measured ones (in Carrier and Wei, arXiv:cond-mat/0403409), while its gaps are usually too narrow, and its spin splittings have had only one test against measurement (Sakano et al., arXiv:1205.3005)."}, "notes": ["The bands, and so the gap, were made self-consistent with spin–orbit coupling, with no atom moved.", "The crystal has an inversion, which with time reversal keeps every level twofold, so no band's spins are split.", "Coordinates of k are in the reciprocal axes of the conventional cell.", "The remaining notes are on the crystal's structure and ground state.", "In a wide-gap oxide of Ti, V, Nb, Ta, Mo or W, the gap in r²SCAN is typically 0 to 15% below the measured edge of absorption, by our tests."], "structure": {"cell": {"a": 11.261, "b": 6.097, "c": 5.239, "beta": 111.3}, "sites": [["Ca", "4i", 0.2757, 0, 0.3326], ["Ti", "4g", 0, 0.269, 0], ["Sn", "2c", 0, 0, 0.5], ["O", "4i", 0.1008, 0, 0.9163], ["O", "4i", 0.3989, 0, 0.0527], ["O", "8j", 0.1064, 0.2267, 0.3835]], "relaxed_in": "r²SCAN", "starting_structure": "a calculated one from the Open Quantum Materials Database"}, "values": {"r²SCAN_gap_without_the_coupling_eV": 3.45, "r²SCAN_gap_with_the_coupling_eV": 3.45, "valence_top_at": "near k = (0.08, 0.49, 0.12)", "conduction_bottom_at": "zone-boundary point k = (0, 0, 0.5)", "valence_spin_splitting_meV": 0, "valence_spin_splitting_coefficient_α_eV_Å": 0, "conduction_spin_splitting_meV": 0, "conduction_spin_splitting_coefficient_α_eV_Å": 0}, "ground_state": {"method": "r²SCAN", "program": "dft", "energy_above_hull_meV_per_atom": 41, "magnetic_order": "none"}, "notes_on_the_results": {"notes": ["Without the coupling, neither edge is a threefold level that lies clear of the other bands, so no split-off energy is given."]}, "run_times": {"this_property": ["r²SCAN+SOC single point with band energies (13 atoms, 60 k-points, with a search for the band edges over many further k-points): 13 s on 16 vCPUs (AMD EPYC)."]}}